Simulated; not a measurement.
{"formula": "Ca2AgTeO6", "space_group": "P1", "property": "electric field gradients and quadrupole couplings", "method": {"name": "r²SCAN", "program": "dft", "known_error": "In our tests on 74 crystals, none a known magnet or with a U, 83 quadrupole couplings lay typically 10% from the measured ones, but small ones can be far off, and in four salts with nearly degenerate d orbitals Fe's Mössbauer splittings were mostly 1.6 to 3 times too large."}, "notes": ["The gradients are for atoms at rest. Vzz is the tensor's principal value of largest size. A coupling is the size of eQVzz/h, for the isotope's tabulated quadrupole moment Q (Stone, IAEA, INDC(NDS)-0833, 2021). A site's number counts its element's sites in the structure's order.", "Spin–orbit coupling is left out, which can move the gradients at and beside Te. In our tests it moved some heavy elements' by next to nothing, and Bi's in Bi₂Se₃ by over half.", "The gradients are those of the magnetic state, whose order, uneven filling of the orbitals or slight distortion can give a site a gradient or an asymmetry that the structure's symmetry forbids. Where it makes a site's atoms differ, the largest is given. An NQR line leaves out the hyperfine field of that order, which would split it.", "The remaining notes are on the crystal's structure and ground state.", "r²SCAN can choose the wrong magnetic order, or give one to a crystal that really has none."], "caution": "Some of these results are doubtful; see the notes after them.", "values": {"sites": {"Ag": {"Vzz_1e21_V_per_m2": -8.41, "asymmetry": 0.26}, "Ca1": {"Vzz_1e21_V_per_m2": -2.59, "asymmetry": 0.99, "isotope": "43Ca", "quadrupole_coupling_size_MHz": 2.56, "highest_NQR_line_MHz": 0.491}, "Ca2": {"Vzz_1e21_V_per_m2": 4.54, "asymmetry": 0.15, "isotope": "43Ca", "quadrupole_coupling_size_MHz": 4.48, "highest_NQR_line_MHz": 0.958}, "Te": {"Vzz_1e21_V_per_m2": -8.82, "asymmetry": 0.15}, "O1": {"Vzz_1e21_V_per_m2": 11.6, "asymmetry": 0.1, "Vzz_axis": "towards a neighbouring Te", "isotope": "17O", "quadrupole_coupling_size_MHz": 7.17, "highest_NQR_line_MHz": 2.15}, "O2": {"Vzz_1e21_V_per_m2": 12.5, "asymmetry": 0.24, "Vzz_axis": "towards a neighbouring Te", "isotope": "17O", "quadrupole_coupling_size_MHz": 7.74, "highest_NQR_line_MHz": 2.3}, "O3": {"Vzz_1e21_V_per_m2": 11.8, "asymmetry": 0.3, "Vzz_axis": "at 15° to its shortest bond (to Te)", "isotope": "17O", "quadrupole_coupling_size_MHz": 7.28, "highest_NQR_line_MHz": 2.15}, "O4": {"Vzz_1e21_V_per_m2": 12.2, "asymmetry": 0.31, "Vzz_axis": "towards a neighbouring Te", "isotope": "17O", "quadrupole_coupling_size_MHz": 7.54, "highest_NQR_line_MHz": 2.22}, "O5": {"Vzz_1e21_V_per_m2": 11.5, "asymmetry": 0.51, "Vzz_axis": "at 16° to its shortest bond (to Te)", "isotope": "17O", "quadrupole_coupling_size_MHz": 7.09, "highest_NQR_line_MHz": 2.03}, "O6": {"Vzz_1e21_V_per_m2": 12.2, "asymmetry": 0.05, "Vzz_axis": "towards a neighbouring Te", "isotope": "17O", "quadrupole_coupling_size_MHz": 7.53, "highest_NQR_line_MHz": 2.26}}}, "structure": {"cell": {"a": 5.469, "b": 5.573, "c": 5.79, "alpha": 117.88, "beta": 117.79, "gamma": 89.97}, "sites": [["Ag", "1a", 0, 0, 0], ["Ca", "1a", 0.2735, 0.8126, 0.5301], ["Ca", "1a", 0.7654, 0.3271, 0.5347], ["Te", "1a", 0.4916, 0.476, 0.9763], ["O", "1a", 0.1783, 0.2457, 0.5563], ["O", "1a", 0.241, 0.6949, 0.0698], ["O", "1a", 0.3713, 0.2124, 0.0624], ["O", "1a", 0.6222, 0.6932, 0.8528], ["O", "1a", 0.696, 0.2072, 0.8323], ["O", "1a", 0.8042, 0.6727, 0.39]], "relaxed_in": "r²SCAN", "starting_structure": "a calculated one from the Alexandria database"}, "ground_state": {"method": "r²SCAN", "program": "dft", "energy_above_hull_meV_per_atom": 69, "magnetic_order": "antiferromagnetic"}, "notes_on_the_results": {"notes": ["By Löwdin's projections, O2's p orbital along the axis of Vzz holds 1.49 electrons, and the two across it 1.80 each on average; O4's p orbital along the axis of Vzz holds 1.49 electrons, and the two across it 1.79 each on average; O6's p orbital along the axis of Vzz holds 1.48 electrons, and the two across it 1.80 each on average. These counts move charge from anions to cations, so they compare only between sites with like neighbours, and to about 0.03 electron. In our tests such counts followed large changes of a gradient, but not always those of about 10%.", "Where the asymmetry is near 1, Vzz's sign and axis say little.", "The remaining notes are on the crystal's structure and ground state.", "Without a U, the gap in r²SCAN of a compound with moments on an open d shell can be several times too narrow."]}, "run_times": {"this_property": ["r²SCAN single point with electric field gradients (20 atoms, 168 k-points, spin-polarised): 80 s on 16 vCPUs (AMD EPYC).", "r²SCAN single point (20 atoms, 168 k-points, spin-polarised): 96 s on 16 vCPUs (AMD EPYC).", "Together these used 47 vCPU-minutes."]}}